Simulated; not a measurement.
{"material": "amorphous Co₇₀Hf₁₆B₁₄", "nominal_atomic_percent": {"B": 14.0, "Co": 70.0, "Hf": 16.0}, "how_its_cells_were_made": "The learned potential PET-OMat-S 1.0 cooled 4 melts of about 100 atoms (starting temperature 3700 to 4300 K) at 100 to 120 K/ps, with its pressure corrected to DFT's, to 45% of their starting temperature, and then to 300 K in a few ps. VASP, in r²SCAN at one k-point, with collinear spin from a ferromagnetic start, then relaxed each glass's atoms and volume at 0 K. So fast a quench leaves more disorder than a real glass has, and the composition may really crystallise or unmix.", "cell": "Number 1 of 4. One cell's values scatter about the glass's.", "atoms_in_the_cell": {"B": 14, "Co": 70, "Hf": 16}, "structure": {"method": "A learned potential's quench, relaxed in r²SCAN by VASP.", "cubic_cell_side_angstrom": 10.519, "positions_angstrom": {"B": [[4.15, 9.17, 6.65], [2.58, 7.52, 10.46], [3.09, 0.17, 10.36], [7.98, 9.2, 10.35], [8.06, 5.54, 3.86], [3.14, 5.31, 7.69], [6.69, 1.04, 10.46], [9.21, 9.93, 9.1], [9.41, 2.08, 9.77], [4.52, 7.18, 3.99], [2.0, 10.4, 8.9], [0.81, 9.02, 1.78], [9.49, 0.5, 6.0], [7.01, 1.48, 7.49]], "Co": [[5.16, 2.38, 0.02], [2.19, 9.59, 6.88], [3.36, 3.04, 6.92], [5.62, 4.79, 4.79], [6.14, 8.57, 10.21], [8.97, 1.16, 7.81], [8.98, 4.15, 10.28], [9.95, 5.6, 8.81], [7.76, 3.64, 4.51], [8.54, 8.04, 8.83], [1.5, 4.04, 7.78], [7.45, 6.01, 5.75], [6.15, 0.36, 4.1], [5.75, 8.86, 5.09], [8.53, 0.61, 0.39], [5.25, 2.39, 8.18], [2.98, 5.54, 0.75], [1.62, 1.45, 0.98], [0.28, 6.29, 3.34], [3.71, 0.62, 7.7], [6.33, 4.36, 9.37], [0.24, 0.6, 9.63], [1.14, 3.74, 10.23], [7.5, 2.34, 9.27], [5.61, 8.64, 7.91], [6.43, 6.93, 3.67], [8.9, 9.99, 4.35], [10.24, 9.73, 7.26], [6.96, 6.49, 8.0], [10.11, 8.52, 3.05], [9.69, 2.46, 5.67], [1.97, 5.93, 9.25], [0.58, 0.43, 4.64], [3.42, 8.95, 8.97], [5.64, 2.53, 5.79], [4.98, 0.22, 9.72], [5.71, 0.19, 6.72], [5.28, 6.92, 6.17], [2.72, 1.9, 9.38], [1.53, 3.0, 5.19], [5.26, 7.02, 1.6], [10.05, 2.47, 1.12], [1.8, 9.32, 0.29], [6.05, 0.54, 1.67], [8.67, 7.56, 4.58], [1.06, 6.11, 7.04], [10.35, 0.26, 2.18], [3.74, 0.58, 1.74], [2.12, 9.93, 3.05], [4.7, 9.15, 2.99], [10.42, 2.62, 3.51], [5.09, 4.77, 7.19], [2.16, 1.8, 3.22], [3.66, 4.05, 9.28], [9.24, 4.36, 2.37], [4.27, 5.28, 2.88], [7.17, 10.36, 8.84], [7.22, 3.1, 1.04], [3.68, 3.42, 4.65], [4.15, 8.91, 0.73], [8.66, 6.73, 2.37], [9.36, 6.88, 6.98], [3.24, 3.12, 1.05], [5.17, 4.65, 0.78], [7.66, 1.36, 5.59], [6.78, 4.93, 2.42], [9.77, 8.94, 0.52], [3.16, 7.33, 7.24], [9.94, 3.26, 8.28], [3.33, 8.41, 4.96]], "Hf": [[7.57, 6.39, 0.17], [7.46, 9.01, 2.28], [0.78, 8.16, 8.75], [2.82, 5.7, 5.21], [0.22, 6.39, 0.73], [2.53, 7.43, 2.56], [5.21, 2.68, 2.87], [7.68, 3.88, 7.13], [10.09, 4.93, 5.24], [4.65, 6.54, 9.35], [3.61, 0.59, 5.02], [8.19, 1.52, 2.92], [0.76, 8.14, 5.34], [1.63, 4.29, 2.66], [7.89, 9.15, 6.56], [1.11, 1.41, 7.19]]}}, "density": {"method": "The volume that VASP's r²SCAN gave after the learned potential's quench.", "known_error": "Against 31 measured amorphous metals it was 3% high on average, and its root-mean-square error in a change was 9%.", "g_per_cm3": 10.2}}